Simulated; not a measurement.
{"material": "Ru₂Si on GaAs(110)", "family": "semiconductors under one contact", "design": {"semiconductor": "GaAs", "face": "(110)", "contact": "Ru2Si"}, "name": "Ru₂Si on GaAs(110)", "semiconductor": "GaAs", "semiconductor_face": "(110)", "contact": "Ru2Si", "contact_structure": "Co₂Si type", "contact_space_group": "Pnma", "spin": "none, so any magnetic order is left out", "terminating_element": null, "segregated_element": null, "method": "Periodic cells of alternating semiconductor and contact, each with two interfaces and its own orientation of the contact, which takes the strain. The learned potential PET-MAD chose each cell's endings and arrangement. Our DFT code then relaxed all but the semiconductor's middle in r²SCAN (PAW, 480 eV). A barrier joins r²SCAN's Fermi level to the bulk's HSE06 band edges through the electrostatic potential in that middle, with spin–orbit coupling in the valence edge. It and the interface energy are means of the cell's two interfaces. The interface energy is against the bulk semiconductor and the strained contact, whose strain energy is the learned potential's, at the chemical potentials given, which are in the middle of any range that is left free, and against the pure element for any added atoms. That with no reservoir has each cell at the potentials that favour it least, of those that the two crystals allow. A relaxation has settled once its forces are under 0.12 eV/Å and the next step promises under 0.03 eV, or once they are under 0.35 eV/Å and two steps have gained under 0.03 eV.", "check_against_measurements": {"summary": "The calculated electron barriers were compared with 84 published values, for cleanly laid metals and a few silicides on 16 semiconductors, and their difference between two semiconductors under one contact was 0.42 eV off (root mean square), or 0.38 eV without two partly finished cases. Diamond, SiC, GaN and ZnO were then set aside, as their barriers had been 0.6 to 1.2 eV off in separate checks of changing the contact, and on the other eleven it was 0.30 eV off, against 0.58 eV for predicting none, with barriers that were 0.16 eV too low on average, and nearly 0.4 eV on ZnS, ZnTe and CdTe. The difference between two contacts on one III–V crystal was worse than predicting none, and so was that between two nitrides or other such compounds on Si or Ge. On Ge, counting a later comparison, six of the seven contacts that were calculated under 0.35 eV measure 0.49 to 0.60. The ordered alloys, InAs, GaSb, AlSb, AlP, BP, BAs, BeTe, CdSe, the polar faces of CdS, compound contacts on any of these but Si and Ge, hole barriers, interface energies and the effect of changing the face are unchecked.", "properties": {"electron barrier": {"bar": "missed, with an error in a change of 0.42 eV, against a bar of 0.40 and 1.50 for predicting no change, once two partly finished cases are counted", "least_change_taken_as_resolved": "0.45 eV"}}, "failed": {"a barrier's change between two contacts on one III–V crystal": "an error in a change of 0.22 eV, against a bar of 0.40 and 0.17 for predicting no change", "a barrier's change between two nitrides or other such compounds on Si or Ge": "an error in a change of 0.36 eV, against a bar of 0.40 and 0.26 for predicting no change"}}, "notes": ["with one cell, the barrier is that of the arrangement found, and another search could give a different one", "arsenic's chemical potential is against its layers as r²SCAN relaxed them, which lie much further apart than in grey arsenic", "every interface is clean and at 0 K; the search lets the outer 3 to 4 Å of each crystal mix, which for a reactive metal can take up most or all of the contact, as that may be only 11 Å thick", "the search is short and can miss the lowest arrangement, and the barriers have no image lowering or band bending", "the k-mesh is shifted to leave out the zone's centre, so states at a band's very edge aren't sampled; a negative barrier means that the Fermi level lies in the band, and its size is rough", "VASP supplied the band edges' small steps from the k-mesh to the true extrema, and the spin–orbit shift"], "electron_barrier_eV": 0.54, "hole_barrier_eV": 0.68, "hse06_band_gap_eV": 1.23, "interface_energy_J_per_m2": 0.52, "interface_energy_with_no_reservoir_J_per_m2": 0.61, "values_are": "means over the cells", "cells_without_a_result": 0, "barrier_standard_error_eV": 0.14, "barrier_standard_error_is": "from the 0.14 eV by which such a contact's cells usually scatter", "chemical_potentials_against_the_elements_eV": {"Ga": -0.45, "As": -0.45, "Ru": -0.3, "Si": -0.6}, "cells": [{"contact_face": "(010)", "contact_strains_percent": [-6.1, -6.7], "area_angstrom2": 68.2, "formula": "As40Ga39Ru63Si32", "electron_barrier_eV": 0.54, "hole_barrier_eV": 0.68, "interface_energy_J_per_m2": 0.52, "k_mesh": [4, 4, 1], "largest_force_eV_per_angstrom": 0.065, "relaxation_settled": true, "thickest_mixed_layer_angstrom": 1.2, "contact_atoms": 95, "contact_atoms_over_3.6_angstrom_from_the_semiconductors": 68, "structure_from_the_learned_potential": {"lattice_angstrom": [[4.01, 5.671, 0.0], [-8.019, 5.671, 0.0], [2.449, -2.227, 44.386]], "species": ["Ru", "Ru", "Ru", "Ru", "Si", "Ru", "Ru", "Ru", "Si", "Ru", "Si", "Si", "Si", "Si", "Ru", "Si", "Ru", "Si", "Ru", "Ru", "Ru", "Ru", "Ru", "Ga", "As", "Ru", "Ga", "Ga", "As", "As", "As", "As", "Ga", "As", "Ga", "Ga", "Ga", "Ga", "Ga", "As", "As", "As", "Ga", "As", "Ga", "As", "Ga", "As", "Ga", "As", "Ga", "As", "Ga", "As", "Ga", "As", "Ga", "As", "Ga", "As", "Ga", "As", "Ga", "As", "Ga", "As", "Ga", "As", "Ga", "As", "Ga", "As", "Ga", "As", "Ga", "As", "Ga", "As", "Ga", "As", "Ga", "As", "Ga", "As", "As", "As", "As", "Ga", "Ga", "Ga", "Ga", "Ga", "As", "Ga", "As", "As", "As", "As", "Ga", "Ga", "As", "Ga", "As", "Ru", "Ru", "Ru", "Ru", "Ru", "Ru", "Si", "Ru", "Si", "Si", "Si", "Si", "Si", "Si", "Ru", "Ru", "Ru", "Ru", "Si", "Ru", "Ru", "Ru", "Ru", "Si", "Si", "Ru", "Ru", "Si", "Si", "Ru", "Ru", "Ru", "Ru", "Ru", "Ru", "Si", "Si", "Si", "Si", "Ru", "Ru", "Ru", "Ru", "Ru", "Ru", "Ru", "Ru", "Si", "Si", "Ru", "Ru", "Si", "Si", "Ru", "Ru", "Ru", "Ru", "Ru", "Ru", "Si", "Si", "Si", "Si", "Ru", "Ru", "Ru", "Ru", "Ru", "Ru", "Ru", "Ru"], "cartesian_positions_angstrom": [[1.596, 2.948, -16.97], [-2.439, 5.769, -16.852], [-6.096, 5.772, -16.662], [-2.061, 2.937, -16.618], [-0.098, 1.349, -16.682], [-4.191, 9.791, -16.23], [1.971, 5.748, -16.402], [-2.062, 8.533, -16.393], [-4.099, 4.145, -16.482], [-0.174, 6.972, -16.122], [-4.355, 7.371, -16.142], [-0.368, 4.557, -16.101], [-2.339, 10.162, -14.592], [2.125, 3.754, -14.617], [-0.009, 2.645, -14.654], [1.637, 7.402, -14.475], [-4.164, 5.594, -14.5], [-1.895, 6.499, -14.45], [3.55, 5.638, -13.935], [-0.619, 8.527, -13.92], [0.46, 5.361, -13.971], [-3.72, 8.468, -13.775], [-2.047, 4.061, -13.737], [-6.134, 6.796, -13.694], [-3.893, 4.532, -12.3], [1.57, 3.044, -12.295], [-0.846, 1.869, -12.271], [-2.069, 8.051, -12.031], [-0.383, 4.427, -11.958], [-4.431, 9.957, -11.927], [-6.073, 7.234, -10.269], [2.051, 7.055, -10.086], [-4.105, 5.735, -10.083], [-2.031, 7.06, -9.875], [-0.004, 5.704, -9.903], [-3.944, 11.33, -9.867], [-1.997, 2.83, -8.068], [-6.015, 8.438, -8.082], [-1.993, 8.555, -7.946], [-4.015, 4.278, -8.078], [0.024, 4.216, -7.988], [-4.015, 9.875, -7.954], [-4.01, 5.671, -6.015], [-2.005, 7.088, -6.015], [0.0, 0.0, -6.015], [-6.015, 7.088, -6.015], [0.0, 5.671, -6.015], [-2.005, 1.418, -6.015], [-2.005, 8.506, -4.01], [-4.01, 4.253, -4.01], [2.005, 2.835, -4.01], [-4.01, 9.924, -4.01], [-2.005, 2.835, -4.01], [0.0, 4.253, -4.01], [-4.01, 5.671, -2.005], [-2.005, 7.088, -2.005], [0.0, 0.0, -2.005], [-6.015, 7.088, -2.005], [0.0, 5.671, -2.005], [-2.005, 1.418, -2.005], [-2.005, 8.506, 0.0], [-4.01, 4.253, 0.0], [2.005, 2.835, 0.0], [-4.01, 9.924, 0.0], [-2.005, 2.835, 0.0], [0.0, 4.253, 0.0], [-4.01, 5.671, 2.005], [-2.005, 7.088, 2.005], [0.0, 0.0, 2.005], [-6.015, 7.088, 2.005], [0.0, 5.671, 2.005], [-2.005, 1.418, 2.005], [-2.005, 8.506, 4.01], [-4.01, 4.253, 4.01], [2.005, 2.835, 4.01], [-4.01, 9.924, 4.01], [-2.005, 2.835, 4.01], [0.0, 4.253, 4.01], [-4.01, 5.671, 6.015], [-2.005, 7.088, 6.015], [0.0, 0.0, 6.015], [-6.015, 7.088, 6.015], [0.0, 5.671, 6.015], [-2.005, 1.418, 6.015], [-4.005, 4.19, 7.962], [-4.038, 9.881, 8.02], [-0.006, 4.323, 8.068], [-1.968, 2.869, 7.966], [-6.063, 8.535, 8.003], [-2.025, 8.488, 8.041], [-3.905, 5.572, 9.927], [-4.009, 11.248, 10.026], [-5.988, 6.96, 9.917], [0.021, 5.847, 10.036], [2.094, 7.164, 9.998], [-2.058, 7.156, 10.129], [-4.4, 4.499, 12.071], [0.55, 4.519, 12.075], [-1.87, 2.78, 12.055], [-6.026, 6.914, 12.307], [-4.152, 10.298, 12.409], [-2.839, 7.635, 12.46], [0.254, 6.638, 13.391], [2.035, 4.948, 13.997], [-0.326, 3.27, 13.924], [-3.342, 3.34, 13.94], [-4.293, 6.213, 13.949], [-7.326, 6.029, 14.165], [-3.784, 8.998, 14.538], [-6.033, 8.063, 14.718], [-1.628, 7.367, 14.605], [-5.556, 4.297, 14.733], [-1.823, 5.032, 14.69], [-1.534, 1.433, 14.745], [0.465, 4.305, 16.035], [-3.947, 10.618, 16.426], [-3.581, 7.192, 16.214], [-1.891, 3.143, 16.491], [0.262, 1.935, 16.354], [-3.698, 4.817, 16.324], [-5.857, 6.038, 16.598], [0.06, 7.753, 16.441], [1.924, 5.985, 16.851], [-2.009, 8.873, 16.87], [-5.41, 8.853, 16.991], [-1.195, 5.859, 16.976], [-5.591, 4.757, 18.736], [-1.604, 1.924, 18.698], [-1.732, 7.656, 19.383], [2.244, 4.77, 19.37], [-1.902, 5.183, 19.136], [-5.918, 7.986, 19.102], [-3.593, 9.247, 19.05], [0.422, 6.397, 19.079], [-3.632, 3.476, 18.607], [-7.679, 6.302, 18.629], [-3.92, 6.443, 18.535], [0.04, 3.622, 18.485], [0.026, 8.076, 20.895], [-4.001, 10.913, 20.874], [-3.162, 7.252, 21.274], [0.862, 4.428, 21.312], [-3.643, 4.958, 21.032], [0.376, 2.15, 21.004], [-2.16, 9.371, 21.496], [1.899, 6.524, 21.523], [-0.976, 5.876, 21.378], [-4.997, 8.717, 21.379], [-1.732, 3.363, 20.645], [-5.743, 6.208, 20.639], [-5.516, 4.361, 23.654], [-1.523, 1.514, 23.718], [-1.861, 7.447, 23.451], [2.146, 4.612, 23.503], [-2.347, 5.154, 23.273], [-6.362, 7.999, 23.291], [-3.758, 9.074, 23.842], [0.242, 6.217, 23.87], [-3.338, 3.046, 23.036], [-7.384, 5.919, 23.016], [-4.541, 6.52, 23.138], [-0.521, 3.672, 23.165], [0.124, 7.663, 25.847], [-3.899, 10.504, 25.841], [-3.595, 7.234, 25.292], [0.414, 4.396, 25.384], [-3.76, 4.771, 25.183], [0.247, 1.946, 25.228], [-1.865, 8.89, 25.865], [2.137, 6.064, 25.936], [-1.535, 5.994, 25.974], [-5.53, 8.819, 26.02], [-1.909, 3.195, 25.592], [-5.931, 6.032, 25.534]]}, "structure_relaxed_in_r2scan": {"lattice_angstrom": [[4.01, 5.671, 0.0], [-8.019, 5.671, 0.0], [2.377, -1.911, 44.372]], "species": ["Ru", "Ru", "Ru", "Ru", "Si", "Ru", "Ru", "Ru", "Si", "Ru", "Si", "Si", "Si", "Si", "Ru", "Si", "Ru", "Si", "Ru", "Ru", "Ru", "Ru", "Ru", "Ga", "As", "Ru", "Ga", "Ga", "As", "As", "As", "As", "Ga", "As", "Ga", "Ga", "Ga", "Ga", "Ga", "As", "As", "As", "Ga", "As", "Ga", "As", "Ga", "As", "Ga", "As", "Ga", "As", "Ga", "As", "Ga", "As", "Ga", "As", "Ga", "As", "Ga", "As", "Ga", "As", "Ga", "As", "Ga", "As", "Ga", "As", "Ga", "As", "Ga", "As", "Ga", "As", "Ga", "As", "Ga", "As", "Ga", "As", "Ga", "As", "As", "As", "As", "Ga", "Ga", "Ga", "Ga", "Ga", "As", "Ga", "As", "As", "As", "As", "Ga", "Ga", "As", "Ga", "As", "Ru", "Ru", "Ru", "Ru", "Ru", "Ru", "Si", "Ru", "Si", "Si", "Si", "Si", "Si", "Si", "Ru", "Ru", "Ru", "Ru", "Si", "Ru", "Ru", "Ru", "Ru", "Si", "Si", "Ru", "Ru", "Si", "Si", "Ru", "Ru", "Ru", "Ru", "Ru", "Ru", "Si", "Si", "Si", "Si", "Ru", "Ru", "Ru", "Ru", "Ru", "Ru", "Ru", "Ru", "Si", "Si", "Ru", "Ru", "Si", "Si", "Ru", "Ru", "Ru", "Ru", "Ru", "Ru", "Si", "Si", "Si", "Si", "Ru", "Ru", "Ru", "Ru", "Ru", "Ru", "Ru", "Ru"], "cartesian_positions_angstrom": [[1.672, 2.775, -16.884], [-2.524, 5.642, -16.826], [-5.776, 5.597, -16.792], [-1.937, 2.798, -16.632], [0.076, 1.1, -16.588], [-4.067, 9.788, -16.231], [2.028, 5.639, -16.449], [-2.024, 8.41, -16.434], [-4.006, 3.873, -16.295], [-0.146, 6.821, -16.198], [-4.301, 7.362, -16.0], [-0.319, 4.444, -16.048], [-2.271, 10.11, -14.655], [2.184, 3.691, -14.647], [0.055, 2.495, -14.603], [1.652, 7.331, -14.537], [-4.128, 5.502, -14.434], [-1.867, 6.434, -14.496], [3.588, 5.646, -13.94], [-0.56, 8.398, -13.954], [0.522, 5.311, -13.974], [-3.661, 8.431, -13.792], [-1.982, 3.958, -13.719], [-6.04, 6.671, -13.464], [-3.858, 4.434, -12.262], [1.608, 3.057, -12.313], [-0.983, 1.999, -12.251], [-2.0, 8.108, -12.016], [-0.319, 4.484, -11.92], [-4.374, 9.943, -11.931], [-6.066, 7.236, -10.266], [2.065, 7.021, -10.058], [-4.112, 5.715, -10.079], [-2.058, 7.081, -9.866], [-0.035, 5.737, -9.874], [-3.917, 11.318, -9.882], [-1.99, 2.833, -8.065], [-6.01, 8.432, -8.092], [-2.002, 8.562, -7.94], [-4.011, 4.276, -8.062], [0.031, 4.222, -7.98], [-4.021, 9.885, -7.949], [-4.01, 5.671, -6.015], [-2.005, 7.088, -6.015], [0.0, 0.0, -6.015], [-6.015, 7.088, -6.015], [0.0, 5.671, -6.015], [-2.005, 1.418, -6.015], [-2.005, 8.506, -4.01], [-4.01, 4.253, -4.01], [2.005, 2.835, -4.01], [-4.01, 9.924, -4.01], [-2.005, 2.835, -4.01], [0.0, 4.253, -4.01], [-4.01, 5.671, -2.005], [-2.005, 7.088, -2.005], [0.0, 0.0, -2.005], [-6.015, 7.088, -2.005], [0.0, 5.671, -2.005], [-2.005, 1.418, -2.005], [-2.005, 8.506, 0.0], [-4.01, 4.253, 0.0], [2.005, 2.835, 0.0], [-4.01, 9.924, 0.0], [-2.005, 2.835, 0.0], [0.0, 4.253, 0.0], [-4.01, 5.671, 2.005], [-2.005, 7.088, 2.005], [0.0, 0.0, 2.005], [-6.015, 7.088, 2.005], [0.0, 5.671, 2.005], [-2.005, 1.418, 2.005], [-2.005, 8.506, 4.01], [-4.01, 4.253, 4.01], [2.005, 2.835, 4.01], [-4.01, 9.924, 4.01], [-2.005, 2.835, 4.01], [0.0, 4.253, 4.01], [-4.01, 5.671, 6.015], [-2.005, 7.088, 6.015], [0.0, 0.0, 6.015], [-6.015, 7.088, 6.015], [0.0, 5.671, 6.015], [-2.005, 1.418, 6.015], [-4.01, 4.179, 7.932], [-4.041, 9.889, 8.011], [-0.0, 4.333, 8.07], [-1.962, 2.869, 7.968], [-6.064, 8.529, 8.012], [-2.033, 8.482, 8.036], [-3.876, 5.518, 9.926], [-4.021, 11.285, 10.019], [-5.957, 6.934, 9.894], [0.019, 5.844, 10.076], [2.076, 7.191, 10.007], [-2.068, 7.132, 10.083], [-4.492, 4.44, 12.032], [0.659, 4.372, 11.986], [-1.971, 2.951, 11.993], [-6.039, 7.067, 12.291], [-4.159, 10.319, 12.369], [-2.842, 7.69, 12.401], [0.256, 6.637, 13.314], [2.002, 4.986, 13.978], [-0.351, 3.288, 13.867], [-3.362, 3.374, 13.962], [-4.307, 6.204, 13.887], [-7.321, 6.07, 14.125], [-3.806, 9.015, 14.501], [-6.025, 8.054, 14.722], [-1.622, 7.406, 14.539], [-5.573, 4.334, 14.736], [-1.87, 5.072, 14.647], [-1.562, 1.464, 14.701], [0.446, 4.329, 15.943], [-3.95, 10.676, 16.352], [-3.568, 7.176, 16.095], [-1.923, 3.156, 16.459], [0.23, 1.972, 16.337], [-3.72, 4.837, 16.334], [-5.862, 6.083, 16.542], [0.003, 7.803, 16.39], [1.878, 6.014, 16.816], [-2.098, 8.925, 16.858], [-5.384, 8.905, 16.922], [-1.209, 5.858, 16.91], [-5.562, 4.866, 18.717], [-1.587, 1.998, 18.675], [-1.717, 7.808, 19.389], [2.258, 4.913, 19.351], [-1.887, 5.311, 19.111], [-5.874, 8.124, 19.098], [-3.591, 9.394, 18.993], [0.389, 6.524, 18.976], [-3.605, 3.569, 18.591], [-7.626, 6.403, 18.607], [-3.87, 6.559, 18.463], [0.085, 3.723, 18.396], [0.011, 8.196, 20.912], [-4.037, 11.036, 20.902], [-3.193, 7.319, 21.185], [0.845, 4.52, 21.21], [-3.651, 5.023, 21.029], [0.375, 2.222, 20.987], [-2.251, 9.482, 21.48], [1.81, 6.663, 21.459], [-1.002, 5.998, 21.342], [-5.012, 8.83, 21.348], [-1.7, 3.476, 20.568], [-5.718, 6.311, 20.61], [-5.499, 4.502, 23.609], [-1.505, 1.604, 23.642], [-1.83, 7.611, 23.422], [2.187, 4.774, 23.434], [-2.263, 5.313, 23.334], [-6.281, 8.158, 23.319], [-3.752, 9.203, 23.846], [0.242, 6.32, 23.783], [-3.275, 3.201, 23.031], [-7.29, 6.062, 23.001], [-4.481, 6.645, 23.118], [-0.47, 3.767, 23.098], [0.134, 7.811, 25.646], [-3.902, 10.675, 25.767], [-3.6, 7.367, 25.315], [0.403, 4.546, 25.349], [-3.75, 4.905, 25.142], [0.263, 2.071, 25.148], [-1.861, 9.055, 25.833], [2.113, 6.237, 25.882], [-1.545, 6.168, 25.986], [-5.586, 8.973, 25.997], [-1.864, 3.322, 25.487], [-5.897, 6.177, 25.566]]}}], "notes_on_the_results": {"notes": ["the search could add or remove atoms at the chemical potentials given, as if from a reservoir, and the interface energy includes what that gained; had the two crystals been their only source, with pure elements left over, the same cells would give 0.61 J/m², or less if those elements reacted in turn", "the calculated gap is 0.2 to 0.4 eV narrower than the measured one"]}, "run_times": ["structure search with the learned potential PET-MAD (174 atoms): 948 s on 16 vCPUs (AMD EPYC).", "r²SCAN relaxation in our DFT code (174 atoms): 986 s on 16 vCPUs (AMD EPYC).", "r²SCAN single point in our DFT code (174 atoms): 406 s on 60 vCPUs (AMD EPYC)."]}